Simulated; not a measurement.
{"formula": "YZrRuIr", "space_group": "F-43m", "property": "Mössbauer parameters", "of": {"nucleus": "193Ir"}, "method": {"name": "r²SCAN", "program": "dft", "known_error": "In our tests its isomer shifts missed 7 measured ones by 0.12 mm/s on average, of a range of 2.5, but none was in an alloy."}, "notes": ["The parameters are for atoms at rest. They are calculated with harder PAW data than usual. Velocities are for the γ ray of 73 keV.", "The isomer shift is against Ir metal, from the density at the nucleus by a straight line that is fitted to the measured shifts of 7 sites. So few sites make the known error itself unsure, and five of them are complex ions, which we calculated in salts of our own choice.", "The values leave out spin–orbit coupling."], "structure": {"cell": {"a": 6.669}, "sites": [["Y", "4a", 0, 0, 0], ["Zr", "4b", 0.5, 0.5, 0.5], ["Ru", "4c", 0.25, 0.25, 0.25], ["Ir", "4d", 0.75, 0.75, 0.75]], "relaxed_in": "r²SCAN", "starting_structure": "a calculated one from the Alexandria database"}, "values": {"sites": {"Ir": {"isomer_shift_mm_per_s": 1.42, "quadrupole_splitting_mm_per_s": 0}}}, "ground_state": {"method": "r²SCAN", "program": "dft", "energy_above_hull_meV_per_atom": 77, "magnetic_order": "none"}, "notes_on_the_results": {"notes": ["By Löwdin's projections, Ir's d orbitals hold 8.03 electrons. These counts move charge from anions to cations, so they compare only between sites with like neighbours, and to about 0.03 electron."]}, "run_times": {"this_property": ["r²SCAN single point with electric field gradients, 2 runs (4 atoms, 800 eV cutoff): 55 s (17×17×17 k-mesh) and 2.1 min (24×24×24 k-mesh) on 4 vCPUs (Intel Xeon).", "r²SCAN single point (4 atoms, 14×14×14 k-mesh): 19 s on 4 vCPUs (Intel Xeon).", "Together these used 14 vCPU-minutes."]}}